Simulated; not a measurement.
{"formula": "Ag2CdSnSe2S2", "space_group": "Fmm2", "property": "surface energy and band edges", "of": {"face": "(1 1 2)", "terminations": ["Ag2CdSnSe2S2, with Ag2CdSnSe2S2 at 2.10 Å beneath it as cut", "Ag2CdSnSe2S2, with Ag2CdSnSe2S2 at 2.10 Å beneath it as cut"]}, "method": {"name": "r²SCAN+rVV10 on a slab, with HSE06 for the band edges that are marked so", "program": "dft", "known_error": "In our tests on ten faces, ionisation energies were on average 0.4 eV off in HSE06 and 0.8 in r²SCAN, and up to 1.1 and 1.7 too low (MgO), and seven faces' affinities 0.3 and 0.4 eV off on average, and up to 0.9 and 1.2; the surface energy is untested."}, "notes": ["The cut breaks 2.0 Ag–S (2.51 Å), 2.0 Ag–Se (2.65 Å), 1.0 Cd–S (2.56 Å), 1.0 Cd–Se (2.65 Å), 1.0 Sn–S (2.43 Å) and 1.0 Sn–Se (2.54 Å) bonds per nm², for the two new faces together.", "The slab's two sides end in the same planes, but their atoms may lie differently, so its energy and stress are their means, and any pair of numbers has one for each.", "The slab is bare and stoichiometric. A learned potential (PET-OMat) chose its cut and starting positions, from which r²SCAN+rVV10 relaxed it, with its middle held. A reconstruction may have been missed.", "The values leave out spin–orbit coupling.", "The remaining notes are on the crystal's structure and ground state.", "r²SCAN+rVV10 puts Cu's and Ag's filled d levels too high, so such a compound's gap is typically 0.6 to 1.1 eV too narrow, and can close."], "values": {"mean_surface_energy_J_per_m2": 0.53, "ionisation_energy_eV": [5.78, 5.59], "electron_affinity_eV": [5.47, 5.28], "ionisation_energy_hse06_eV": [6.15, 5.95], "electron_affinity_hse06_eV": [5.24, 5.04], "mean_tensile_surface_stress_averaged_over_directions_N_per_m": 0.5, "outer_atoms_move_out_from_slab_middle_A": [{"Cd": -0.56, "S": -0.1, "Se": {"least": 0.42, "greatest": 0.55}, "Sn": -0.73, "Ag": {"least": -0.61, "greatest": -0.48}}, {"Cd": -0.58, "S": 0.38, "Se": 0.06, "Sn": -0.76, "Ag": {"least": -0.69, "greatest": -0.57}}]}, "structure": {"cell": {"a": 8.147, "b": 8.372, "c": 12.096}, "sites": [["Ag", "8b", 0.25, 0.25, 0], ["Cd", "4a", 0, 0, 0.2307], ["Sn", "4a", 0, 0, 0.7364], ["Se", "8c", 0, 0.2445, 0.8604], ["S", "8d", 0.2376, 0, 0.6143]], "relaxed_in": "r²SCAN+rVV10", "starting_structure": "a calculated one from the Open Quantum Materials Database", "slab": {"atoms": 64, "thickness_A": 16.8, "surface_cell": {"a": 5.84, "b": 16.82, "gamma": 88.9}}}, "ground_state": {"method": "r²SCAN+rVV10", "program": "dft", "energy_above_hull_meV_per_atom": 24, "magnetic_order": "none"}, "run_times": {"this_property": ["The learned potential PET-OMat, first guess at the structure, which DFT may not use (8 atoms): 12 s on 4 vCPUs (AMD EPYC).", "The learned potential PET-OMat, screening and relaxations of candidate slabs, 4 runs (at most 128 atoms): from 51 s (1 face) to 2.5 min (13 faces) on 16 vCPUs (Intel Xeon), summing to 5.4 min.", "r²SCAN+rVV10 single point, 29 runs: from 12 s (8 atoms, 160 k-points) to 11 min (96 atoms, 25 k-points, cell with vacuum) on 16 vCPUs (AMD EPYC), summing to 59 min.", "r²SCAN+rVV10 single point, 4 runs: from 24 s (8 atoms, 150 k-points) to 71 s (16 atoms, 80 k-points) on 4 vCPUs (AMD EPYC), summing to 2.8 min.", "r²SCAN+rVV10 relaxation in a fixed cell, 6 runs (cell with vacuum): from 58 s (32 atoms, 12 k-points, 6 steps) to 2.5 min (64 atoms, 8 k-points, 7 steps) on 16 vCPUs (AMD EPYC), summing to 10 min.", "r²SCAN+rVV10 single point with band energies, 3 runs (cell with vacuum): from 2.1 min (48 atoms, 16 k-points, bands at 16 k-points) to 4.2 min (64 atoms, 10 k-points, bands at 22 k-points) on 16 vCPUs (AMD EPYC), summing to 8.9 min.", "r²SCAN+rVV10 single point with band energies, 2 runs (8 atoms, bands at 1 k-point): 14 s (75 k-points) and 18 s (5×5×5 k-mesh) on 4 vCPUs (AMD EPYC).", "HSE06 single point with band energies (8 atoms, 75 k-points, bands at 1 k-point): 44 s on 16 vCPUs (AMD EPYC).", "HSE06 single point, 4 runs: from 48 s (8 atoms, 75 k-points) to 22 min (32 atoms, 6 k-points, cell with vacuum) on 16 vCPUs (AMD EPYC), summing to 57 min.", "Together these used 38 vCPU-hours.", "These runs were for 6 cuts of its faces together."]}}